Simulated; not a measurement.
{"material": "amorphous Ge₄₇As₁₅Te₃₈", "family": "infrared chalcogenide glasses", "design": {"base": "Ge", "second": "As", "second_percent": 15, "third": "Te", "third_percent": 38, "fourth": null, "fourth_percent": 0}, "nominal_atomic_percent": {"As": 15.0, "Ge": 47.0, "Te": 38.0}, "method": "One cell of this glass, which learned potentials quenched from the melt and DFT then relaxed. One cell's values scatter about the glass's. The melts were cooled under a load, which was chosen to bring six trial glasses near their measured densities. So fast a quench leaves more disorder than a real glass has, and the composition may really crystallise or unmix. The cells were relaxed in r²SCAN+rVV10 at one k-point, without spin, first by VASP and then more tightly by our DFT code, which moved this cell's atoms by up to 0.12 Å. The density, the neighbours, the spectrum and HSE06's levels are our DFT code's, of the cells as it left them. The moduli, the formation energy and any dielectric constant are VASP's, of the cells as VASP had left them. A cell counts as relaxed if no force is over 0.15 eV/Å. A learned potential proposes how the ions follow a strain or a field, and directions in which it slides are pinned. That can leave one cell's modulus a fifth too high. The moduli are Voigt's averages, an upper bound. Neighbours are counted within 0.4 Å of the sum of their covalent radii but not across four-membered rings, and their means are over the atoms. The mean bond length averages each kind of bond's median. The formation energy is from the elements' crystals and molecules, whose runs had their own cutoff and k-meshes, with no correction. The electrons' responses are plain r²SCAN's. The spectrum is our DFT code's, of independent electrons on a 2×2×2 mesh, with the empty bands raised by HSE06's shift. Tauc's line is fitted where α is 100,000 to 400,000 per cm. The index is at 1550 nm, from that spectrum alone. The index leaves out the defects' absorption, below the Tauc gap or under 0.25 eV in r²SCAN. A nearly gapless cell's index can be a fifth from the others'. In plain r²SCAN this cell's gap is 0.28 eV at Γ, but 0.04 eV on the spectrum's mesh, so a gap at Γ overstates its band gap.", "check_against_measurements": {"summary": "Against measurements on chalcogenide films and glasses, this method's mean error, and its root-mean-square error in a change, were: density 3% low and 4% (32 cases, and 1 with no value); Young's modulus 14% low and 20% (32 cases); index 7% high and 11% (18 cases); dielectric constant κ 4% high and 24% (8 cases, and 2 with no value); Tauc gap 22% low and 29% (27 cases). Over amorphous materials of all sorts, they were 1% high and 2% for 50 bond lengths, and 1% high and 13% for 53 coordination numbers. Between like materials the Tauc gap did no better than predicting no change. There were too few cases to judge dielectric constant κ. No formation energy or thermal conductivity was compared. The check didn't have our DFT code's relaxation, spectra and levels, so the errors with those are untested.", "properties": {"density": {"bar": "met", "least_change_taken_as_resolved": "10%"}, "Young's modulus": {"bar": "missed, with an error in a change of 20%, against a bar of 13% and 44% for predicting no change", "least_change_taken_as_resolved": "22%"}, "refractive index": {"bar": "missed, with an error in a change of 11%, against a bar of 3.5% and 22% for predicting no change", "least_change_taken_as_resolved": "13%"}, "mean bond length": {"bar": "missed, with an error in a change of 2.7% among films, against a bar of 2% and 22% for predicting no change", "least_change_taken_as_resolved": "4%"}, "mean coordination number": {"bar": "missed, with an error in a change of 13% (15% among films), against a bar of 10% and 69% for predicting no change", "least_change_taken_as_resolved": "17%"}}, "failed": {"Tauc gap, between like materials": "an error in a change of 29%, against a bar of 9% and 24% for predicting no change"}}, "atoms_in_the_cell": {"As": 16, "Ge": 48, "Te": 39}, "density_g_per_cm3": 5.453, "youngs_modulus_gpa": null, "mean_coordination": 3.087, "mean_bond_length_angstrom": 2.606, "formation_energy_ev_per_atom": 0.066, "refractive_index": 4.552, "tauc_gap_ev": 0.396, "bulk_modulus_gpa": null, "shear_modulus_gpa": null, "hse06_gap_between_levels_at_gamma_ev": 0.444, "failures": ["It gave no response to a field. As VASP had left it, its gap in r²SCAN is under 0.25 eV, which is too narrow for a finite field."], "structure_from_the_learned_potential": {"cubic_cell_side_angstrom": 14.402, "positions_angstrom": {"As": [[9.428, 13.758, 0.797], [7.41, 5.893, 0.628], [7.131, 5.424, 7.058], [1.864, 0.678, 9.579], [4.678, 2.463, 8.625], [9.931, 3.529, 6.605], [7.916, 0.269, 5.235], [5.282, 10.708, 7.365], [4.836, 2.042, 6.219], [8.425, 10.808, 5.187], [8.855, 3.123, 2.716], [1.67, 4.768, 6.669], [1.712, 11.059, 5.259], [10.276, 14.227, 4.707], [2.607, 12.405, 12.409], [7.208, 7.471, 13.218]], "Ge": [[7.177, 8.645, 5.195], [3.818, 11.803, 2.51], [3.242, 9.546, 6.478], [2.834, 13.104, 6.013], [8.236, 2.706, 5.047], [9.233, 6.98, 1.87], [0.053, 10.55, 7.143], [12.634, 7.065, 7.652], [7.982, 10.951, 2.788], [7.4, 13.333, 2.184], [11.829, 3.74, 0.478], [8.989, 5.457, 12.156], [10.727, 9.767, 9.33], [3.226, 8.356, 14.219], [11.518, 5.803, 1.826], [5.548, 9.993, 9.721], [11.417, 1.735, 5.826], [12.047, 9.087, 3.125], [3.325, 5.536, 8.488], [4.032, 12.732, 8.145], [8.961, 2.423, 8.6], [1.779, 0.278, 12.036], [11.174, 12.276, 9.031], [0.323, 11.258, 12.66], [0.596, 11.204, 0.829], [0.493, 2.728, 9.783], [5.624, 0.176, 8.743], [8.352, 0.726, 13.346], [9.38, 8.796, 11.187], [5.724, 7.48, 7.102], [10.049, 0.962, 2.511], [2.623, 2.745, 5.534], [13.363, 2.704, 4.409], [5.388, 6.481, 1.938], [10.805, 1.812, 10.265], [5.271, 4.239, 3.085], [2.556, 11.886, 10.015], [5.317, 6.549, 11.826], [1.194, 6.216, 4.544], [7.9, 0.312, 7.727], [3.859, 0.64, 1.158], [6.153, 3.925, 5.395], [6.809, 3.741, 8.874], [7.049, 11.839, 10.557], [12.685, 6.425, 11.199], [13.032, 2.415, 11.417], [3.127, 9.498, 10.354], [10.721, 9.958, 5.219]], "Te": [[13.646, 0.221, 12.696], [2.054, 8.073, 8.421], [8.563, 10.993, 12.467], [5.878, 9.412, 2.996], [10.182, 8.256, 7.201], [0.333, 12.927, 9.098], [1.087, 0.678, 5.863], [1.993, 4.691, 10.658], [1.981, 9.185, 1.964], [1.67, 13.476, 1.856], [13.038, 11.513, 2.555], [13.957, 8.313, 5.596], [13.868, 3.735, 7.602], [13.315, 7.342, 0.737], [8.532, 12.208, 8.3], [6.593, 4.112, 11.468], [12.129, 0.674, 8.177], [11.218, 7.723, 13.072], [12.238, 5.2, 4.256], [1.429, 8.696, 12.316], [12.563, 1.64, 1.94], [6.472, 2.181, 1.93], [10.169, 14.044, 11.58], [3.752, 7.387, 5.014], [5.427, 12.889, 0.429], [12.157, 11.857, 6.413], [3.682, 5.789, 14.278], [9.827, 3.09, 13.362], [9.767, 9.514, 1.36], [8.679, 6.602, 4.36], [4.849, 13.43, 4.426], [3.389, 1.908, 13.226], [13.695, 4.305, 13.153], [10.495, 5.422, 9.925], [5.483, 9.527, 13.605], [2.725, 3.525, 3.056], [7.182, 7.965, 9.729], [13.146, 8.903, 9.68], [5.915, 14.05, 11.285]]}}, "structure_relaxed_by_dft": {"cubic_cell_side_angstrom": 14.329, "positions_angstrom": {"As": [[9.518, 13.777, 0.75], [7.342, 5.866, 0.684], [6.92, 5.279, 7.115], [1.904, 0.658, 9.448], [4.576, 2.341, 8.694], [9.793, 3.458, 6.61], [7.955, 0.14, 5.113], [5.308, 10.611, 7.35], [4.662, 1.925, 6.285], [8.472, 11.089, 5.1], [8.766, 3.115, 2.698], [1.512, 4.86, 6.369], [1.771, 10.97, 5.163], [10.35, 14.158, 4.66], [2.629, 12.303, 12.389], [7.203, 7.374, 13.159]], "Ge": [[7.035, 8.976, 5.333], [3.773, 11.724, 2.634], [3.318, 9.46, 6.39], [2.793, 13.043, 5.969], [8.125, 2.603, 5.017], [9.069, 7.05, 1.953], [0.104, 10.6, 7.118], [12.418, 6.993, 7.274], [8.015, 11.067, 2.762], [7.415, 13.387, 1.93], [11.817, 3.814, 0.547], [9.011, 5.429, 12.041], [10.728, 9.752, 9.234], [3.278, 8.327, 14.054], [11.363, 5.894, 1.82], [5.581, 9.811, 9.712], [11.373, 1.752, 5.856], [12.015, 9.094, 3.17], [3.011, 5.573, 8.275], [4.005, 12.624, 8.102], [8.88, 2.22, 8.524], [1.848, 0.263, 11.916], [11.218, 12.239, 9.057], [0.316, 11.23, 12.594], [0.631, 11.208, 0.829], [0.584, 2.753, 9.789], [5.596, 0.105, 8.678], [8.459, 0.755, 13.174], [9.429, 8.898, 11.187], [5.129, 6.833, 7.713], [10.076, 1.02, 2.525], [2.486, 2.706, 5.525], [13.285, 2.783, 4.516], [5.312, 6.395, 2.029], [10.83, 1.792, 10.119], [5.161, 4.078, 3.095], [2.599, 11.768, 10.002], [5.324, 6.423, 11.776], [0.214, 6.13, 3.71], [7.841, 0.156, 7.607], [3.858, 0.646, 1.099], [6.019, 3.756, 5.43], [6.759, 3.54, 8.871], [7.065, 11.709, 10.569], [12.582, 6.361, 10.997], [13.028, 2.501, 11.428], [3.092, 9.359, 10.216], [10.656, 10.053, 5.178]], "Te": [[13.661, 0.263, 12.653], [1.875, 8.105, 8.233], [8.565, 10.981, 12.578], [5.884, 9.579, 2.943], [9.983, 8.311, 7.108], [0.328, 12.723, 9.118], [0.933, 0.629, 5.78], [2.225, 4.66, 10.611], [2.056, 9.168, 1.883], [1.621, 13.539, 1.8], [13.042, 11.522, 2.609], [13.891, 8.303, 5.342], [13.831, 4.003, 7.754], [13.584, 7.196, 1.261], [8.553, 12.059, 8.319], [6.641, 3.992, 11.449], [12.234, 0.701, 8.137], [11.147, 7.749, 12.842], [11.985, 5.218, 4.32], [1.399, 8.674, 12.202], [12.592, 1.723, 2.023], [6.46, 2.017, 1.877], [10.276, 13.958, 11.509], [4.132, 7.253, 5.233], [5.333, 12.744, 0.451], [12.161, 11.898, 6.404], [3.683, 5.749, 14.217], [9.66, 3.183, 13.532], [9.776, 9.56, 1.311], [8.497, 6.721, 4.434], [4.825, 13.451, 4.428], [3.477, 1.908, 13.102], [13.69, 4.398, 13.217], [10.393, 5.335, 9.741], [5.538, 9.502, 13.409], [2.706, 3.189, 2.957], [7.279, 7.824, 9.766], [13.086, 8.691, 9.424], [5.985, 13.964, 11.223]]}}, "structure_as_vasp_had_left_it": {"cubic_cell_side_angstrom": 14.349, "positions_angstrom": {"As": [[9.536, 13.783, 0.768], [7.376, 5.89, 0.678], [6.933, 5.288, 7.141], [1.904, 0.66, 9.445], [4.578, 2.338, 8.698], [9.818, 3.459, 6.636], [7.957, 0.147, 5.125], [5.313, 10.619, 7.344], [4.682, 1.915, 6.284], [8.456, 11.096, 5.104], [8.8, 3.121, 2.709], [1.524, 4.857, 6.378], [1.741, 10.966, 5.174], [10.356, 14.17, 4.683], [2.628, 12.323, 12.394], [7.231, 7.42, 13.187]], "Ge": [[7.022, 8.957, 5.295], [3.759, 11.774, 2.522], [3.31, 9.469, 6.401], [2.789, 13.04, 5.957], [8.151, 2.613, 5.032], [9.11, 7.061, 1.957], [0.085, 10.599, 7.132], [12.404, 6.986, 7.3], [8.011, 11.072, 2.765], [7.426, 13.42, 1.95], [11.832, 3.8, 0.553], [9.035, 5.44, 12.078], [10.73, 9.761, 9.26], [3.28, 8.372, 14.079], [11.397, 5.89, 1.823], [5.574, 9.833, 9.716], [11.393, 1.744, 5.878], [12.029, 9.121, 3.17], [3.005, 5.577, 8.297], [4.009, 12.636, 8.095], [8.895, 2.217, 8.548], [1.851, 0.264, 11.913], [11.236, 12.256, 9.075], [0.299, 11.261, 12.584], [0.596, 11.253, 0.81], [0.586, 2.754, 9.804], [5.6, 0.1, 8.677], [8.473, 0.729, 13.201], [9.433, 8.897, 11.221], [5.129, 6.827, 7.752], [10.099, 1.012, 2.541], [2.5, 2.701, 5.532], [13.312, 2.771, 4.536], [5.369, 6.408, 2.058], [10.844, 1.786, 10.148], [5.188, 4.085, 3.116], [2.6, 11.781, 10.002], [5.358, 6.479, 11.786], [0.204, 6.12, 3.728], [7.852, 0.159, 7.62], [3.878, 0.697, 1.06], [6.04, 3.761, 5.451], [6.769, 3.539, 8.891], [7.071, 11.726, 10.577], [12.611, 6.368, 11.039], [13.049, 2.496, 11.447], [3.085, 9.368, 10.232], [10.649, 10.062, 5.183]], "Te": [[13.686, 0.254, 12.669], [1.864, 8.112, 8.245], [8.574, 11.006, 12.595], [5.892, 9.554, 2.895], [9.973, 8.325, 7.124], [0.323, 12.729, 9.113], [0.938, 0.623, 5.757], [2.237, 4.657, 10.634], [2.024, 9.215, 1.879], [1.638, 13.581, 1.773], [13.06, 11.564, 2.632], [13.892, 8.292, 5.364], [13.854, 4.015, 7.767], [13.617, 7.207, 1.267], [8.567, 12.078, 8.328], [6.655, 4.021, 11.467], [12.264, 0.698, 8.162], [11.182, 7.775, 12.882], [11.986, 5.203, 4.332], [1.392, 8.689, 12.229], [12.619, 1.71, 2.037], [6.484, 2.015, 1.898], [10.303, 13.958, 11.534], [4.152, 7.253, 5.263], [5.373, 12.817, 0.4], [12.162, 11.908, 6.411], [3.697, 5.798, 14.283], [9.67, 3.168, 13.555], [9.796, 9.589, 1.312], [8.519, 6.716, 4.441], [4.818, 13.424, 4.399], [3.466, 1.941, 13.077], [13.718, 4.381, 13.25], [10.417, 5.343, 9.775], [5.546, 9.545, 13.417], [2.723, 3.224, 2.968], [7.261, 7.832, 9.785], [13.089, 8.689, 9.446], [5.995, 13.99, 11.225]]}}, "notes_on_the_results": {"why_null": "Values of youngs_modulus_gpa, bulk_modulus_gpa and shear_modulus_gpa that aren't known to be sound are left out."}, "run_times": ["melt and quench on a learned NEP in LAMMPS, and an anneal on PET-MAD-S 1.6, 6 runs (97 to 103 atoms): 923 to 2,064 s each on 4 vCPUs (AMD EPYC).", "r²SCAN+rVV10 relaxation in our DFT code, 6 runs (97 to 103 atoms): 50 to 300 s each on 8 vCPUs (AMD EPYC, Intel Xeon).", "r²SCAN optical spectrum and HSE06 levels in our DFT code, 6 runs (97 to 103 atoms): 86 to 171 s each on 16 vCPUs (AMD EPYC, Intel Xeon)."]}